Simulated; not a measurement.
{"formula": "TeO3", "space_group": "R-3c", "property": "self-trapping of a carrier as a small polaron", "of": {"carrier": "electron"}, "method": {"name": "r²SCAN supercell at one k-point, searched from several distortions in PBEsol, with the carrier's self-interaction avoided by taking its energy from an orbital of the distorted, neutral cell and its forces from a run with a twentieth of it", "program": "VASP 6.6.1, with our DFT code for the permittivities", "known_error": "In 34 cases in oxides and halides, of which only three were free holes, it agreed with measurement on whether a carrier traps itself."}, "notes": ["A starting distortion around a single atom was calculated for Te, and for no other element.", "The values leave out spin–orbit coupling.", "The remaining notes are on the crystal's structure and ground state.", "The gap in r²SCAN is typically 20 to 30% too narrow, by our tests."], "structure": {"cell": {"a": 4.945, "c": 13.079}, "sites": [["Te", "6b", 0, 0, 0], ["O", "18e", 0.3644, 0, 0.25]], "relaxed_in": "r²SCAN", "starting_structure": "a measured one from the Crystallography Open Database"}, "values": {"trapping_energy_eV": 0.0}, "ground_state": {"method": "r²SCAN", "program": "our DFT code", "energy_above_hull_meV_per_atom": 0, "magnetic_order": "none"}, "notes_on_the_results": {"notes": ["The supercell has 64 atoms, and its images lie 9.9 Å apart. In that cell, at one mean-value k-point, away from Γ, VASP relaxed two starting distortions with PBEsol, in which none bound the electron, and then the likeliest of them with r²SCAN. In r²SCAN, at that k-point, the undistorted cell's lowest empty orbital is 70% on O and 30% on Te, counting only what lies within spheres about the atoms, which would miss much of it if it is s-like.", "No self-trapped electron was found. From the likeliest starting structure it spread too far to count as localised in both functionals, even when the forces that it exerts on the atoms were artificially increased. So the trapping energy is given as 0. A large polaron, wider than the cell, isn't ruled out."]}, "run_times": {"this_property": ["Our DFT code, r²SCAN single point (8 atoms, 100 k-points): 5 s on 4 vCPUs (AMD EPYC).", "Our DFT code, r²SCAN DFPT Γ-point phonons, permittivity and Born charges with their ground state (8 atoms, 196 k-points, 196-point k-mesh for the density and further k-points of its own for the field's response): 22 s on 16 vCPUs (AMD EPYC)."]}}